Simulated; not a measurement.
{"formula": "Sb2(SO4)3", "space_group": "P2_1/c", "property": "point defect", "of": {"defect": "interstitial O"}, "method": {"name": "HSE06 supercell at one k-point, with the atoms held where r²SCAN left them after a search in PBEsol, and corrected for its size", "program": "VASP 6.6.1, with our DFT code for the band gap and the permittivities, and pydefect 0.10.1 for the correction", "known_error": "This sort of defect wasn't checked systematically, but donors' levels deeper than 0.1 eV were 0.3 eV from measured ones on average, and anion vacancies' 0.5 eV; it binds localised holes less deeply than our study in r²SCAN, by up to 2 eV in the widest gaps."}, "notes": ["Charges from +2 to −2 were calculated, in a supercell of 136 atoms whose images lie 9.6 Å apart. There, at one mean-value k-point, away from Γ, VASP relaxed 16 defect structures with PBEsol, and then, with r²SCAN, the best at each charge that the defect held. A relaxation stops, often at its first step in the second functional, once it is predicted to gain under 4 meV more in the first or 8 meV in the second, and that gain is counted. One that runs out of steps may have up to 50 meV left. The size correction (after Kumagai and Oba) uses a static permittivity of 17 to 26 by axis.", "Only its likeliest places were calculated, so a lower one may have been missed. Only the nearest neighbours are listed, so longer bonds may be left out.", "The remaining notes are on the crystal's structure and ground state.", "The gap in r²SCAN is typically 20 to 30% too narrow, by our tests.", "With spin–orbit coupling a gap in r²SCAN is usually too narrow, so it needn't be nearer the real one than the gap without."], "caution": "Some of these results are doubtful; see the notes after them.", "structure": {"cell": {"a": 13.169, "b": 4.822, "c": 17.804, "beta": 126.43}, "sites": [["Sb", "4e", 0.1223, 0.1969, 0.4429], ["Sb", "4e", 0.3487, 0.0552, 0.7793], ["S", "4e", 0.1625, 0.6297, 0.6091], ["S", "4e", 0.1779, 0.6759, 0.3306], ["S", "4e", 0.4419, 0.0574, 0.6123], ["O", "4e", 0.0524, 0.5058, 0.5981], ["O", "4e", 0.0948, 0.5537, 0.2387], ["O", "4e", 0.1551, 0.5606, 0.3989], ["O", "4e", 0.1361, 0.5912, 0.0705], ["O", "4e", 0.1702, 0.5248, 0.8338], ["O", "4e", 0.2072, 0.057, 0.0666], ["O", "4e", 0.2712, 0.641, 0.7112], ["O", "4e", 0.3128, 0.5882, 0.3714], ["O", "4e", 0.3184, 0.0663, 0.5193], ["O", "4e", 0.4339, 0.5474, 0.1851], ["O", "4e", 0.4701, 0.1115, 0.3938], ["O", "4e", 0.4849, 0.1422, 0.1313]], "relaxed_in": "r²SCAN", "starting_structure": "a calculated one from the Open Quantum Materials Database"}, "values": {"host_band_gap_eV": 5.58, "stable_charges": [2, 0, -2], "transition_levels": [{"charges": "+2/0", "above_valence_band_eV": 1.44, "below_conduction_band_eV": 4.14}, {"charges": "0/-2", "above_valence_band_eV": 1.63, "below_conduction_band_eV": 3.95}]}, "ground_state": {"method": "r²SCAN", "program": "our DFT code", "energy_above_hull_meV_per_atom": 0, "magnetic_order": "none"}, "notes_on_the_results": {"notes": ["VASP then ran HSE06 on five of the defect's structures and on the perfect cell, with the atoms held. Those are the states that were stable in r²SCAN or might become so, and the hybrid hasn't tested any other charge. The valence-band top is the perfect cell's highest level, moved by r²SCAN's step from its k-point to the true top, and the gap of 5.6 eV is HSE06's by our DFT code. These values leave out spin–orbit coupling, which narrows the ground state's gap by 0.11 eV.", "As the Fermi level rises through the gap, the defect's charge goes from +2 to 0, then −2. (+2/0) lies 1.44 eV above the valence-band top and 4.14 eV below the conduction-band bottom. It takes more than one electron at once (negative U), and there the charge +1 lies 0.34 eV higher. (0/−2) lies 1.63 eV above the valence-band top and 3.95 eV below the conduction-band bottom. It takes more than one electron at once (negative U), and there the charge −1 lies 0.46 eV higher.", "Counting from the valence-band top, the study from r²SCAN's energies, in the same gap, has (+2/−1) unsettled at 1.37 eV; (−1/−2) at 1.89 eV. That study's energy at a charge of −1 isn't plain r²SCAN's, whose self-interaction tends to spread a carrier. The trapped hole's energy is taken from its orbital, as calculated in the same structure without that carrier.", "At a charge of −2, it has 2 Sb at 1.96 Å, and 2 O atoms have moved 0.9 to 1.2 Å away from it. At a charge of 0, it has 1 O at 1.44 Å. At a charge of +2, it has 1 O at 1.45 Å.", "At a charge of +1, HSE06 leaves a force of 1.1 eV/Å, net of any in the perfect cell, on an atom of a localised state that misses being stable by 0.34 eV, so that state might gain up to some tenths of an eV by relaxing. With self-interaction taken out, the study in r²SCAN traps a hole 1.89 eV from the valence-band top, at a charge of −1. Methods can differ by half an eV or more on such a carrier, even on one structure.", "HSE06 often makes so wide a gap too narrow, by a few tenths of an eV or, in the widest, by over 2 eV, so levels may lie further from one edge or both than is given, and one just inside the true gap may be missed.", "The remaining notes are on the crystal's structure and ground state.", "The ground state's band edges weren't searched for again with spin–orbit coupling, so its gap with that may be too wide."]}, "run_times": {"this_property": ["Our DFT code, r²SCAN single point (68 atoms, 12 k-points): 13 s on 16 vCPUs (AMD EPYC).", "Our DFT code, HSE06 single point with band energies (68 atoms, 8 k-points, bands at 1 k-point): 5.2 min on 32 vCPUs (AMD EPYC).", "Our DFT code, r²SCAN single point with band energies (68 atoms, 30 k-points, bands at 4 k-points): 21 s on 16 vCPUs (AMD EPYC).", "Our DFT code, r²SCAN DFPT Γ-point phonons, permittivity and Born charges with their ground state (68 atoms, 12 k-points, further k-points of its own for the field's response): 7.2 min on 16 vCPUs (AMD EPYC).", "pydefect, finite-size charge corrections, 24 runs: 2 to 6 s each on 4 vCPUs, summing to 70 s.", "Its runs, timed or not, include those on the perfect crystal, and the semilocal search for the defect's structures."]}}